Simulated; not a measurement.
{"formula": "RhSb", "space_group": "P6_3/mmc", "property": "optical response and colour of a metal", "method": {"name": "r²SCAN", "program": "dft", "known_error": "In our tests on 21 metals, its reflectance near 633 nm missed the measured one by 4 percentage points in the median, but by 19 to 28 in copper, TiN and AuAl₂, and in an earlier test by 38 in VN."}, "notes": ["The spectrum is that of independent particles, without local fields or spin–orbit coupling. The free electrons' damping isn't calculated, but taken as 0.1 eV. The transitions between bands are smeared by 0.1 eV, and their lifetimes, which would smooth peaks and dips, are left out.", "A reflectance is a flat surface's at normal incidence, and the colour is that of its mirror reflection in daylight. They and ε are means over polarisations. The film is free-standing and has that mean ε, and the sunlight is AM1.5G. The sphere is far smaller than the wavelength, and a value for a range is a mean over photon energy.", "The lowest plasmon is taken as the first energy at which ε₁ rises through zero with an ε₂ under 2, or under 5 if that zero is sharp. The strongest peak of energy loss can lie far higher. Over 8 eV ε₁ often grazes zero, so the plasmon can be many eV wide, and another zero could have counted. Its energy hasn't been tested against measurement."], "values": {"unscreened_plasma_energy_of_free_electrons_eV": 6.36, "least_unscreened_plasma_energy_over_polarisations_eV": 5.46, "polarisation_of_plasmon_and_onset": "across c", "lowest_plasmon_eV": 17.5, "interband_onset_eV": null, "reflectance_percent": {"450 nm": 40, "550 nm": 52, "633 nm": 55, "650 nm": 56}, "permittivity_at_633_nm": {"ε1": -4.8, "ε2": 13}, "interband_ε2": {"0.5 eV": 19, "0.75 eV": 22, "1 eV": 24, "1.25 eV": 21, "1.5 eV": 16, "2 eV": 13, "3 eV": 7.8, "5 eV": 11}, "plasmonic_quality_−ε1/ε2_at_633_nm": 0.36, "colour_CIELAB": {"L*": 77, "a*": -1, "b*": 12, "C*": 12}, "sunlight_absorbed_by_an_opaque_piece_percent": 39, "daylight_through_a_10_nm_film_percent": 36, "width_of_hyperbolic_range_eV": 0.0, "absorption_of_a_small_sphere_in_water_um2_per_um3": {"400 to 700 nm": 22, "700 to 1350 nm": 6.8}, "mean_interband_ε2_from_800_to_2500_nm": 21}, "structure": {"cell": {"a": 3.982, "c": 5.583}, "sites": [["Rh", "2a", 0, 0, 0], ["Sb", "2c", "1/3", "2/3", 0.25]], "relaxed_in": "r²SCAN", "starting_structure": "a calculated one from the Open Quantum Materials Database"}, "ground_state": {"method": "r²SCAN", "program": "dft", "energy_above_hull_meV_per_atom": 8, "magnetic_order": "none"}, "notes_on_the_results": {"notes": ["The free electrons' plasma energy is 6.36 eV (6.8 across c and 5.5 along c). The plasmon is given for light polarised across c, where the crystal conducts best. That polarisation's ε₁ first rises through zero at 3.04 eV, but with an ε₂ of 8.0 that is too damped to count as a plasmon. The lowest zero that is sharp, or has little loss, is the plasmon at 17.50 eV.", "Up to 8 eV, the mean ε₂ of the transitions between bands has local peaks of 24 at 0.9 eV and 15 at 4.6 eV. For light polarised across c, the ε₂ of the transitions between bands is already over 1 at 0.3 eV, the lowest energy that is looked at, so no onset is given. A clear window, in which it stays under 1 just above the plasmon, is looked for only where the plasmon lies under 5 eV.", "At 633 nm, by axis, ε is −8.9 + 15i across c and 3.3 + 11i along c. Depending on the polarisation, it reflects 63% across c and 39% along c, a contrast of 24 points.", "Between 0.5 and 5 eV, a small sphere of it in water absorbs with its most prominent peak at 2.96 eV, where its cross-section for each volume is 29 μm² per μm³ and ε is −0.51 + 8.2i for the polarisation that absorbs most. By 5 eV that cross-section has risen further, to 47. The sphere's plasmon needs ε₁ near −3.5 and a small ε₂.", "From 1.40 eV to 3.03 eV, ε₁ is negative for one polarisation and positive for another, and that is the widest of several such stretches. But to count as hyperbolic it has to be larger in size than ε₂ in both, and no such range is 0.05 eV wide. Within that stretch it comes nearest at 2.40 eV, where ε is −4.7 + 10i across c and 3.2 + 10i along c.", "The remaining notes are on the crystal's structure and ground state.", "The crystal lies 8 meV per atom above another structure of this formula, a measured one (COD 9009911) in space group Pnma."]}, "run_times": {"this_property": ["r²SCAN single point with independent-particle optics (4 atoms, 968 k-points, 67 bands, k·p interpolation between the k-points): 55 s on 4 vCPUs (AMD EPYC)."]}}